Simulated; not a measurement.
{"formula": "TaON", "space_group": "C2/m", "property": "core-level shift in X-ray photoemission", "of": {"line": "O 1s", "reference": "IrO₂, in space group 136"}, "method": {"name": "r²SCAN without spin–orbit coupling, with a core electron taken out of one atom in a supercell of 72 atoms, and the valence electrons relaxed (ΔSCF). Our own script subtracts the reference crystal's result", "program": "VASP 6.6.1, with our DFT code and pydefect 0.10.1 for a charged supercell's images", "known_error": "In our tests on 16 lines of oxides with a gap, 11 shifts were 0.4 to 1.5 eV above the measured ones, by 1.1 on average, and the others, which were Ti's and those of the narrow-gap Bi₂O₂Se, were up to 0.8 below them."}, "notes": ["The hole leaves the supercell charged. The screening part includes a correction of +0.31 eV for its periodic images, with the electrons' permittivity of 6.2 to 7.4 that our DFT code gives in r²SCAN.", "Counted from the valence band's top, as the known error's measurements of such crystals are too, a shift tells as much of that top as of the atom's charge. Counted from the Fermi level, as most spectra are, the line would lie higher by up to that top's real distance from the conduction band. The top is r²SCAN's, whose error differs between kinds of state, so a small shift between two crystals with unlike tops may be the functional's.", "The sites of O are numbered as the structure lists them, and a value without a site is the mean over its atoms.", "A positive shift is a higher binding energy than the reference's. The initial-state part is from the level's depth in the ground state, and the screening part is positive where the hole is screened less well than in the reference. Satellites, vibrations and surfaces are left out.", "The level's depth is from the crystal's own cell, and the screening part from two runs of the supercell with the same settings, with the hole and without. There the hole's atom is a species of its own, and the others may have softer PAW files.", "The reference was calculated at its measured structure.", "The remaining notes are on the crystal's structure and ground state.", "A real form can lie above another if it is made at high pressure or temperature. DFT can also misrank two forms, as r²SCAN puts rutile above anatase, and hcp Co above bcc.", "The gap in r²SCAN is typically 20 to 30% too narrow, by our tests."], "values": {"binding_energy_from_the_valence_band_top_eV": 528.68, "binding_energy_shift_eV": -1.32, "initial_state_part_eV": -2.52, "screening_part_eV": 1.2, "binding_energy_from_the_valence_band_top_by_site_eV": {"O1": 528.61, "O2": 528.75}, "binding_energy_shift_by_site_eV": {"O1": -1.39, "O2": -1.25}, "initial_state_part_by_site_eV": {"O1": -2.58, "O2": -2.46}, "screening_part_by_site_eV": {"O1": 1.19, "O2": 1.21}, "counted_from": "the valence band's top", "reference_counted_from": "the Fermi level"}, "structure": {"cell": {"a": 13.063, "b": 3.857, "c": 6.722, "beta": 107.68}, "sites": [["Ta", "4i", 0.1023, 0, 0.2078], ["Ta", "4i", 0.1885, 0, 0.8049], ["O", "4i", 0.1403, 0, 0.5065], ["O", "4i", 0.3649, 0, 0.7892], ["N", "4i", 0.0543, 0, 0.863], ["N", "4i", 0.2586, 0, 0.1476]], "relaxed_in": "r²SCAN", "starting_structure": "a measured one from the Crystallography Open Database"}, "ground_state": {"method": "r²SCAN", "program": "our DFT code", "energy_above_hull_meV_per_atom": 42, "magnetic_order": "none"}, "notes_on_the_results": {"notes": ["The remaining notes are on the crystal's structure and ground state.", "The crystal lies 42 meV per atom above another structure of this formula, a measured one (COD 1525454) in space group P2_1/c."]}, "run_times": {"this_property": ["Our DFT code, r²SCAN DFPT permittivity and Born charges with their ground state (12 atoms, 135 k-points, 135-point k-mesh for the density and further k-points of its own for the field's response): 13 s on 16 vCPUs (AMD EPYC).", "pydefect, image-charge correction: 2 s on 4 vCPUs (AMD EPYC).", "Its runs, timed or not, include those on its reference."]}}